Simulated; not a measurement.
{"fragment": "Ru(PF3)3", "formula": "RuP3F9", "face": "RuAl(110)", "about": "Part of a network of reactions for the thermal atomic layer deposition of RuAl on itself. The slab was cut from the crystal at rev-vdW-DF2's lattice (a = 2.993 Å), and is 6.3 Å thick, with its lowest 50% of atoms held and Al and Ru outermost. In rev-vdW-DF2 its surface energy is 42% above that of the lowest face that was tried, (100), at chemical potentials midway between those of the film's equilibria with its two neighbouring solids. In rev-vdW-DF2's tests of this slab with Cl, CO and an adatom, a finer k-mesh than the energies' moved an energy of adsorption by up to 0.007 eV (0.4%), a wider cell (where the site was the same) by 0.01 eV (0.6%), and more held layers by 0.05 eV (2.7%), where the percentages are of those energies' mean size. The clean slab has no moment in rev-vdW-DF2, but r²SCAN+rVV10 has a magnetic state that is 1 meV an atom lower, which isn't used.", "method": "Plane-wave PAW DFT. rev-vdW-DF2 made the structures and vibrations, from starts that learned potentials proposed, and r²SCAN+rVV10, optB88-vdW and RPBE are single points on those structures. optB88-vdW is close kin to rev-vdW-DF2, so their agreement shows little, and RPBE has no dispersion, so it binds large fragments too weakly. A star marks what is adsorbed. Each fragment is alone in its cell on a clean face, where a film that grows is crowded and rough. Energies are electronic, with no zero-point energy unless they say so. The slab is Al56Ru56, with its lowest 56 atoms held, in a cell of 1.77 nm² by 25 Å, with a dipole correction. Its k-mesh is 2×2 shifted for structures and 3×3 shifted for energies, which are extrapolated from a Gaussian smearing of 0.2 eV. Each energy had a search for lower electronic states. rev-vdW-DF2's also tested for a magnet, and the other methods have spin only where it found one. Free molecules and solids were relaxed in rev-vdW-DF2 too, in cells and meshes of their own, and each method has one cutoff for them and the slab. Atoms count as bonded within 1.22 times the sum of their covalent radii plus 0.1 Å, and hollows of different stacking aren't told apart. Wavenumbers are with the slab held still, so by the reduced mass the stretch of a bond to one of its atoms is too low, by up to about half where that atom is much the lighter.", "search": "The learned potential PET-MAD relaxed 112 starts, which were made by docking it at random sites. It then tried 96 changes to the lowest. Another learned potential relaxed 144 more starts. DFT relaxed 4 of the proposed structures.", "known_errors": ["Against 9 binding energies of H, O and small molecules on Ru, Rh and Ir, derived from measurements, the mean absolute error was 0.33 eV (29% of the mean size) in rev-vdW-DF2, 0.49 (43%) in r²SCAN+rVV10, 0.33 (29%) in optB88-vdW and 0.29 (25%) in RPBE. In rev-vdW-DF2, all of them were too strong. RPBE's error is mostly that of NH₃ and two alkanes, which it binds too weakly or not at all. In rev-vdW-DF2, 7 differences between them of over 0.2 eV (0.61 on average) were 25% off, and 100% had the right sign. So rev-vdW-DF2 missed our pass mark (0.2 eV and 25%, with differences under 50% off and 85% right in sign). Trends between faces are barely tested. No measured case had a halogen, a precursor or a large ligand, or was on Mo or a compound.", "In all 26 whole reactions that were checked against tabulated enthalpies (of metal halides, carbonyls and RuO₄), all four methods put the way from the gaseous precursor to the film too far uphill, by a mean 1.6 to 1.9 eV a molecule (47% to 57% of the mean size). Their spread doesn't show this error, and how it's shared among the steps is unknown.", "A random 75 early fragments were searched again, about three times as hard and from another seed. In rev-vdW-DF2 that found a state over 0.1 eV lower (3% of a mean formation energy) in 6 of them, by at most 0.8 eV. The larger ones among them had had about 50 to 65 starts on PET-MAD, where later ones have 112."], "first_starts_that_became_something_else_on_PET-MAD": {"Ru(PF2)(PF3)2* + F*": 29, "Ru(PF2)2(PF3)* + 2 F*": 17, "Ru(PF2)(PF)F(PF3)* + 2 F*": 8, "Ru(PF2)3* + 3 F*": 4, "others": 21}, "formation_energy_eV": {"reaction": "Ru(solid) + 9 HF(g) + 3 PH3(g) → Ru(PF3)3* + 9 H2(g)", "rev-vdW-DF2": -7.43, "r²SCAN+rVV10": -8.55, "optB88-vdW": -7.92, "RPBE": -4.7, "range": "3.85 eV, 54% of their mean size (1.12 eV without RPBE)", "signs": "agree"}, "in_rev-vdW-DF2": {"bonded": "Ru to 2 Al and 2 Ru; P to 1 Ru", "bonds_to_the_slab_Å": {"Ru1–Al(s)": [2.55, 2.64], "Ru1–Ru(s)": [2.58, 2.99], "P11–Ru(s)": [2.17]}, "own_bonds_Å": {"Ru1–P3": 2.18, "F2–P3": 1.59, "P3–F4": 1.59, "P3–F5": 1.58, "Ru1–P7": 2.2, "F6–P7": 1.59, "P7–F8": 1.59, "P7–F9": 1.58, "Ru1–P11": 2.96, "F10–P11": 1.61, "P11–F12": 1.62, "P11–F13": 1.59}, "bader_charge_e": -0.8, "bader_charges_e": {"Ru1": -0.42, "F2": -0.81, "P3": 2.34, "F4": -0.81, "F5": -0.78, "F6": -0.79, "P7": 2.32, "F8": -0.82, "F9": -0.81, "F10": -0.81, "P11": 2.18, "F12": -0.8, "F13": -0.8}, "work_function_eV": {"clean": 4.91, "with_it": 5.32}, "d_band_centre_of_the_bonded_atoms_when_clean_eV": -0.83, "largest_move_of_a_slab_atom_Å": 0.25, "wavenumbers_cm-1": "20 33 40 42 43 62 63 73 74 86 96 122 176 186 190 200 203 214 216 270 286 329 335 346 352 360 369 484 488 497 711 741 765 775 781 792 796 807 837", "poses_and_their_eV_above_it_on_the_structures_mesh": [["Ru to 2 Al and 2 Ru; P to 1 Ru", 0.0], ["Ru to 2 Al and 2 Ru", 0.04], ["Ru to 1 Al and 2 Ru; P to 1 Ru", 0.17]], "structure_Å": "Ru1 0.00 0.00 1.98; F2 -1.53 -2.55 3.22; P3 -1.54 -0.97 3.18; F4 -3.11 -0.81 2.92; F5 -1.59 -0.72 4.74; F6 1.53 -0.73 4.67; P7 1.59 -1.00 3.11; F8 3.13 -0.62 2.95; F9 1.77 -2.58 3.21; F10 -1.62 4.07 2.79; P11 -1.47 2.54 2.32; F12 -0.24 2.25 3.33; F13 -2.61 2.00 3.27; Al(s) 1.15 1.26 -0.04; Al(s) -1.44 -0.58 -0.04; Ru(s) -1.33 2.02 0.22; Ru(s) 1.06 -1.40 0.09"}, "run_times": ["a search for a fragment's poses with the learned potential PET-MAD (125 atoms): 843 s on 16 vCPUs (AMD EPYC).", "relaxations with a learned potential, and not DFT (125 atoms): 15 s on one shared H100.", "rev-vdW-DF2 relaxation of a slab, 5 runs (112 to 125 atoms): 59 to 671 s each on 16 vCPUs (AMD EPYC, Intel Xeon).", "rev-vdW-DF2 single point on a slab, with a search for lower electronic states, 4 runs (112 to 125 atoms): 43 to 1,091 s each on 16 vCPUs (AMD EPYC, Intel Xeon).", "r²SCAN+rVV10 single point on a slab, with a search for lower electronic states, 2 runs (112 to 125 atoms): 177 to 801 s each on 16 vCPUs (AMD EPYC, Intel Xeon).", "optB88-vdW single point on a slab, with a search for lower electronic states, 2 runs (112 to 125 atoms): 86 to 302 s each on 16 vCPUs (AMD EPYC, Intel Xeon).", "RPBE single point on a slab, with a search for lower electronic states, 2 runs (112 to 125 atoms): 63 to 69 s each on 16 vCPUs (AMD EPYC).", "rev-vdW-DF2 force constants of an adsorbate by finite differences in the DFT code, 3 runs (125 atoms): 666 to 1,870 s each on 16 vCPUs (AMD EPYC, Intel Xeon)."]}